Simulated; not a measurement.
{"material": "amorphous SiO₂/largely crystalline HfO₂ with an oxide layer of 75% Ga and 25% Nd", "family": "dipole layers between amorphous silica and largely crystalline hafnia", "design": {"dopant": "Ga", "codopant": "Nd", "share": 25}, "added_cations_1e14_per_cm2": {"Ga": 5.44, "Nd": 1.81}, "method": "Learned potentials made this structure. NEP89 quenched the two films, and PET-MAD relaxed them, and then, with every mass set to 25 u, melted the middle of the stack at 5000 K, held it at 3200 K for 4.5 ps, cooled it to 1400 K in 9 ps and then to 100 K, and relaxed it. r²SCAN in our DFT code at 500 eV (PAW, Γ point, dipole correction) then relaxed it for up to 12 steps, towards 0.12 eV/Å. Atoms tagged 0 stayed where the potentials put them, and those tagged 2 moved as one body. The undoped stacks' and crystalline oxides' values were calculated beforehand in our DFT code, with the same PAW files. A threshold shift is the vacuum step of a blank, which is the same stack with a layer of HfO₂, less this stack's. The learned potential is poor for open 4f shells, so it melted La in place of Nd, and only the DFT relaxation tells the two apart. There Nd is trivalent, with its 4f electrons held in the core, so their levels are left out of the gap.", "check_against_measurements": "This method missed its check: for six elements, differences between mean shifts were 0.32 V off, where 0.25 was allowed and predicting no change gives 0.44. That supports a large change's direction, and not its size. The other quantities are unchecked. No measured shift was compared for Ga. No measured shift was compared for Nd.", "limits": "There is no silicon channel, gate metal or fixed charge, and the layer was put at the interface by hand. The potentials have no explicit long-range electrostatics. PET-MAD's energies favour large dipoles more than r²SCAN's do, so it probably exaggerates differences between layers. The slab's free faces can set its gap. The melt's height is fixed by an assumed volume for each oxide, which the added thickness mostly repeats.", "note": "This is one small glass. Its step scatters from glass to glass by 0.6 to 1.2 V, depending on the layer, so only the mean of many is a prediction. A state's shares are as our DFT code divides it among the atoms, and another division would give other shares.", "caution": "Some of these results are doubtful; see the notes after them.", "zero_of_the_shifts": "The blank only adds HfO₂ to HfO₂, which should shift nothing, yet its vacuum step lies 0.26 ± 0.05 V from that of the stack with no layer, for an unknown cause. So the zero of these shifts is unsure by about that much, and those from the blank were mostly more negative than the measured ones. This layer's mean shift is negative from the blank and positive from the stack with no layer, so the calculation doesn't show which way it moves a threshold.", "threshold_shift_of_all_cells_V": {"mean": -0.177, "standard_error": 0.075, "cells": 128, "mean_from_the_stack_with_no_layer": 0.088}, "r2SCAN": {"vacuum_step_hafnia_less_silica_eV": -1.406, "slab_gap_eV": 3.888, "highest_filled_state_shares": {"O": 0.95, "Si": 0.0, "Hf": 0.02, "Ga": 0.02, "Nd": 0.0}, "lowest_empty_state_shares": {"O": 0.55, "Si": 0.02, "Hf": 0.21, "Ga": 0.17, "Nd": 0.06}, "threshold_shift_V": -0.088, "largest_force_left_eV_per_angstrom": 0.106, "dopants": {"Ga": {"effective_coordination_number": 4.19, "oxygen_bond_angstrom": 1.881, "share_of_its_oxygens_on_Si": 0.14, "share_of_its_oxygens_on_Hf": 0.76}, "Nd": {"effective_coordination_number": 4.97, "oxygen_bond_angstrom": 2.426, "share_of_its_oxygens_on_Si": 0.11, "share_of_its_oxygens_on_Hf": 0.78}}, "Si_O_Si_bridges": 45, "oxygens_on_one_Si": 6, "O_O_bonds": 0}, "HSE06_on_that_structure": {"vacuum_step_hafnia_less_silica_eV": -1.518, "slab_gap_eV": 4.976}, "structure_from_the_learned_potentials": {"cell_angstrom": [10.5, 10.5, 29.0], "elements": "O Si Si O O Si Si O O Si O O Si O O O O O Si O O O O O O O O O Si O O Si O O O Si Si O O O Si O O O Si O O Si O O Si Si Si O Si O O O O Si O O Si Si Si O Si Si O O O O Hf Hf O Hf Hf O O O Hf Hf O O O O O O O O O O Hf O O O Hf Hf Hf O O O O O O Hf O Hf O O O O O O O O O Hf Hf Hf O O O Hf O O O Hf O O Hf Hf Hf O O Hf O O Hf O O Hf O Hf O O O Ga O Ga O O Ga Nd Ga O O Nd O Ga Ga O O O", "tags": "10001011111010010011000010101010111011110000100001011100011010100010011012111211221212221212222112122111222112121122222121111112121121222211112211111111111111111111", "positions_angstrom": [[10.258, 0.228, 10.034], [2.773, 7.508, 6.238], [5.548, 6.995, 7.042], [3.584, 1.217, 7.983], [2.516, 1.787, 10.545], [3.217, 6.475, 8.748], [10.44, 4.852, 10.715], [1.552, 2.496, 13.033], [4.371, 0.02, 10.223], [4.712, 10.07, 11.732], [8.426, 2.419, 9.358], [2.497, 7.604, 7.837], [2.116, 2.96, 11.618], [8.548, 8.969, 6.08], [0.393, 4.509, 6.816], [9.955, 7.091, 14.021], [6.854, 7.806, 7.554], [10.115, 5.268, 9.179], [3.777, 1.381, 9.601], [3.886, 8.686, 11.797], [9.142, 8.653, 8.65], [6.147, 5.694, 6.28], [2.276, 0.732, 5.85], [8.913, 0.657, 7.617], [1.282, 3.978, 10.684], [10.33, 0.14, 5.472], [0.624, 10.312, 12.8], [8.212, 4.478, 7.523], [10.428, 9.831, 11.438], [4.796, 1.503, 5.7], [9.377, 3.824, 11.411], [2.027, 4.667, 6.77], [2.911, 6.419, 10.37], [8.856, 9.537, 11.841], [4.899, 2.458, 10.004], [0.05, 9.358, 9.07], [5.651, 3.835, 9.757], [4.37, 0.501, 13.035], [6.303, 9.821, 11.978], [1.916, 7.473, 13.202], [6.69, 4.342, 6.981], [7.545, 0.778, 5.356], [4.416, 7.71, 6.085], [2.776, 3.269, 6.36], [7.644, 10.481, 11.366], [5.593, 3.934, 8.123], [2.401, 5.958, 5.802], [9.656, 5.201, 7.632], [9.346, 6.672, 7.021], [7.913, 1.551, 11.811], [8.824, 0.057, 6.085], [3.776, 5.417, 11.356], [0.617, 6.421, 13.163], [0.626, 8.628, 10.457], [1.202, 10.078, 6.178], [2.55, 5.073, 8.258], [4.798, 6.534, 8.402], [0.087, 6.155, 11.644], [4.99, 5.132, 10.386], [6.364, 1.635, 6.113], [6.939, 3.838, 10.718], [6.475, 1.238, 7.696], [8.204, 2.87, 10.901], [3.366, 1.736, 6.467], [7.773, 1.135, 8.679], [0.888, 9.844, 7.768], [3.495, 7.692, 12.977], [8.456, 7.984, 7.346], [6.737, 3.186, 5.868], [4.174, 6.229, 12.712], [7.36, 0.04, 9.774], [1.851, 8.677, 5.584], [4.607, 3.406, 19.52], [4.491, 2.203, 23.218], [9.626, 2.214, 19.575], [7.863, 3.267, 19.509], [1.127, 8.645, 19.452], [2.74, 1.054, 23.642], [1.389, 1.43, 15.558], [4.076, 6.719, 16.535], [2.738, 10.12, 22.115], [6.243, 10.119, 22.113], [1.384, 7.214, 16.359], [4.491, 3.456, 21.636], [7.152, 2.246, 17.738], [6.243, 8.746, 23.583], [9.741, 8.745, 23.594], [8.002, 8.708, 21.631], [7.675, 9.816, 17.966], [2.739, 6.307, 23.643], [6.233, 9.847, 20.045], [4.491, 0.731, 21.827], [9.738, 4.865, 22.119], [7.99, 5.984, 21.823], [6.242, 1.054, 23.641], [2.79, 9.704, 20.065], [8.03, 8.58, 19.482], [4.49, 7.453, 23.215], [8.369, 2.988, 16.127], [0.983, 8.707, 21.631], [7.993, 3.458, 21.634], [9.797, 9.937, 19.898], [6.333, 7.453, 19.08], [1.354, 2.039, 18.355], [0.99, 0.734, 21.826], [2.737, 4.866, 22.121], [4.489, 5.981, 21.828], [0.785, 3.557, 19.539], [6.253, 4.621, 19.922], [6.242, 3.495, 23.589], [2.475, 4.138, 16.005], [7.993, 0.734, 21.823], [1.12, 10.004, 17.972], [9.799, 7.45, 19.301], [0.99, 3.456, 21.639], [2.736, 8.746, 23.583], [6.24, 6.306, 23.642], [7.993, 2.201, 23.216], [6.24, 4.867, 22.118], [2.698, 5.557, 17.531], [4.492, 8.706, 21.631], [3.041, 9.808, 15.938], [2.755, 7.34, 18.957], [6.002, 0.712, 18.483], [6.607, 3.971, 15.524], [9.896, 4.174, 15.972], [4.147, 1.762, 18.403], [7.992, 7.453, 23.214], [0.808, 5.094, 18.179], [9.736, 3.493, 23.593], [2.606, 0.924, 17.129], [4.763, 10.381, 14.883], [0.987, 7.454, 23.216], [2.738, 4.314, 19.876], [9.737, 6.302, 23.643], [9.741, 10.115, 22.116], [9.74, 1.05, 23.644], [0.988, 5.982, 21.827], [4.462, 8.525, 19.468], [6.195, 2.046, 19.998], [3.403, 3.957, 12.011], [0.8, 3.378, 14.81], [2.74, 3.496, 23.594], [0.99, 2.2, 23.221], [4.197, 1.593, 15.726], [9.524, 2.08, 14.519], [4.152, 8.319, 14.33], [9.607, 5.852, 18.233], [8.847, 6.992, 16.892], [10.258, 0.806, 18.511], [8.23, 4.533, 17.896], [9.308, 1.211, 16.95], [8.298, 10.275, 16.279], [6.395, 5.894, 17.275], [2.958, 8.005, 15.839], [6.651, 10.484, 15.478], [9.605, 4.703, 20.029], [4.417, 3.665, 14.862], [4.476, 4.57, 17.844], [0.096, 0.506, 14.438], [10.121, 7.656, 15.714], [4.649, 9.724, 17.952], [1.143, 5.028, 13.752], [9.745, 9.532, 15.4]]}, "structure_after_r2SCAN": {"cell_angstrom": [10.5, 10.5, 29.0], "elements": "O Si Si O O Si Si O O Si O O Si O O O O O Si O O O O O O O O O Si O O Si O O O Si Si O O O Si O O O Si O O Si O O Si Si Si O Si O O O O Si O O Si Si Si O Si Si O O O O Hf Hf O Hf Hf O O O Hf Hf O O O O O O O O O O Hf O O O Hf Hf Hf O O O O O O Hf O Hf O O O O O O O O O Hf Hf Hf O O O Hf O O O Hf O O Hf Hf Hf O O Hf O O Hf O O Hf O Hf O O O Ga O Ga O O Ga Nd Ga O O Nd O Ga Ga O O O", "tags": "10001011111010010011000010101010111011110000100001011100011010100010011012111211221212221212222112122111222112121122222121111112121121222211112211111111111111111111", "positions_angstrom": [[10.229, 0.218, 10.019], [2.773, 7.508, 6.238], [5.548, 6.995, 7.042], [3.584, 1.217, 7.983], [2.522, 1.66, 10.538], [3.217, 6.475, 8.748], [10.451, 4.775, 10.667], [1.364, 2.504, 12.949], [4.313, -0.137, 10.095], [4.6, 9.927, 11.619], [8.436, 2.412, 9.368], [2.497, 7.604, 7.837], [2.008, 2.838, 11.531], [8.548, 8.969, 6.08], [0.393, 4.509, 6.816], [9.828, 7.125, 13.708], [6.854, 7.806, 7.554], [10.115, 5.268, 9.179], [3.784, 1.293, 9.586], [3.887, 8.475, 11.708], [9.142, 8.653, 8.65], [6.147, 5.694, 6.28], [2.276, 0.732, 5.85], [8.913, 0.657, 7.617], [1.178, 3.762, 10.506], [10.33, 0.14, 5.472], [0.474, 10.266, 12.768], [8.212, 4.478, 7.523], [10.323, 9.785, 11.398], [4.796, 1.503, 5.7], [9.326, 3.855, 11.434], [2.027, 4.667, 6.77], [2.868, 6.384, 10.359], [8.743, 9.506, 11.77], [4.924, 2.354, 10.01], [0.05, 9.358, 9.07], [5.617, 3.766, 9.746], [4.037, 0.374, 12.803], [6.192, 9.827, 11.937], [1.933, 7.463, 13.381], [6.69, 4.342, 6.981], [7.545, 0.778, 5.356], [4.416, 7.71, 6.085], [2.776, 3.269, 6.36], [7.534, 10.467, 11.326], [5.593, 3.934, 8.123], [2.401, 5.958, 5.802], [9.656, 5.201, 7.632], [9.346, 6.672, 7.021], [7.812, 1.537, 11.758], [8.824, 0.057, 6.085], [3.681, 5.343, 11.329], [0.594, 6.384, 13.113], [0.578, 8.602, 10.456], [1.202, 10.078, 6.178], [2.55, 5.073, 8.258], [4.798, 6.534, 8.402], [0.306, 6.067, 11.553], [4.891, 5.025, 10.379], [6.364, 1.635, 6.113], [6.913, 3.839, 10.69], [6.475, 1.238, 7.696], [8.168, 2.871, 10.901], [3.366, 1.736, 6.467], [7.773, 1.135, 8.679], [0.888, 9.844, 7.768], [3.568, 7.61, 13.014], [8.456, 7.984, 7.346], [6.737, 3.186, 5.868], [4.06, 6.084, 12.735], [7.318, 0.022, 9.731], [1.851, 8.677, 5.584], [3.986, 3.389, 19.002], [3.802, 2.177, 22.675], [8.936, 2.213, 19.082], [7.193, 3.288, 18.986], [0.473, 8.531, 18.868], [2.051, 1.028, 23.099], [0.742, 1.399, 15.367], [3.219, 6.495, 15.911], [2.049, 10.094, 21.572], [5.554, 10.093, 21.57], [0.617, 7.322, 16.282], [3.802, 3.43, 21.094], [6.495, 2.299, 17.23], [5.554, 8.72, 23.04], [9.052, 8.719, 23.052], [7.313, 8.682, 21.089], [7.051, 9.808, 17.523], [2.049, 6.281, 23.101], [5.504, 9.831, 19.492], [3.802, 0.705, 21.284], [9.049, 4.839, 21.576], [7.301, 5.958, 21.281], [5.553, 1.028, 23.098], [2.107, 9.694, 19.479], [7.345, 8.514, 18.966], [3.801, 7.427, 22.672], [7.686, 3.015, 15.619], [0.293, 8.681, 21.089], [7.304, 3.432, 21.092], [9.112, 9.892, 19.396], [5.627, 7.45, 18.458], [0.755, 1.867, 18.09], [0.301, 0.708, 21.283], [2.048, 4.84, 21.579], [3.8, 5.955, 21.286], [0.097, 3.499, 19.031], [5.597, 4.611, 19.446], [5.553, 3.469, 23.046], [1.751, 3.87, 15.966], [7.304, 0.708, 21.28], [0.396, 9.905, 17.46], [9.102, 7.407, 18.775], [0.3, 3.43, 21.096], [2.047, 8.72, 23.04], [5.551, 6.28, 23.099], [7.304, 2.175, 22.674], [5.551, 4.841, 21.576], [2.052, 5.464, 17.245], [3.802, 8.68, 21.089], [2.302, 9.706, 15.37], [2.194, 7.281, 18.53], [5.376, 0.734, 17.924], [5.963, 4.022, 15.044], [9.222, 4.221, 15.455], [3.503, 1.709, 18.018], [7.303, 7.427, 22.672], [0.098, 5.058, 17.716], [9.047, 3.467, 23.05], [2.016, 0.769, 16.815], [4.215, 10.351, 14.7], [0.298, 7.428, 22.673], [2.088, 4.338, 19.273], [9.048, 6.276, 23.101], [9.052, 10.089, 21.574], [9.051, 1.024, 23.101], [0.299, 5.956, 21.285], [3.821, 8.557, 18.93], [5.575, 2.022, 19.477], [3.236, 3.894, 11.965], [0.258, 3.305, 14.603], [2.051, 3.47, 23.051], [0.3, 2.174, 22.678], [3.501, 1.56, 15.43], [9.027, 2.034, 14.138], [4.272, 8.29, 14.28], [8.908, 5.817, 17.711], [8.093, 6.979, 16.38], [9.616, 0.761, 18.097], [7.517, 4.559, 17.353], [8.698, 1.263, 16.546], [7.714, 10.341, 15.898], [5.743, 5.915, 16.608], [2.146, 7.912, 15.403], [6.066, 10.78, 15.274], [8.9, 4.682, 19.501], [3.642, 3.695, 14.635], [3.945, 4.538, 17.313], [-0.412, 0.452, 14.234], [9.48, 7.68, 15.384], [3.958, 9.764, 17.321], [1.08, 5.027, 13.791], [9.076, 9.503, 14.999]]}, "notes_on_the_results": {"known_limit": "Where our DFT code holds a lanthanide's 4f shell in the core, it uses pslibrary's PAW files with an added f projector. That projector was set by agreement with VASP, so a repeat in VASP isn't wholly independent. "}, "run_times": ["melt and quench of 2 cells with the learned potential PET-MAD, 64 runs (164 atoms): 2,640 to 5,559 s each on 4 vCPUs (AMD EPYC, Intel Xeon).", "r²SCAN relaxation in our DFT code, 128 runs (164 atoms): 117 to 1,167 s each on 16 vCPUs (AMD EPYC, Intel Xeon).", "HSE06 single point in our DFT code, 4 runs (164 atoms): 481 to 775 s each on 16 vCPUs (AMD EPYC, Intel Xeon)."]}